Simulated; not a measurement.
{"formula": "WMo3Se2S6", "space_group": "P-6m2", "property": "dielectric response", "method": {"name": "r²SCAN perturbation theory for the field, and r²SCAN+rVV10 finite displacements for the vibrations, at 0 K", "program": "dft", "known_error": "In our tests against measurements, in r²SCAN, electronic permittivities over 5, in transition metals' compounds, were typically 16% too high (12 crystals), and static ones under 20 in those compounds were 13% off (10, mostly measured at room temperature)."}, "notes": ["In our tests on crystals that have gaps under 1.5 eV and no Pb or Bi, the electronic permittivity was up to 40% off.", "The indices and the reflectance, at normal incidence, hold well below the gap and above the vibrations, and the polarisability is by Clausius and Mossotti's relation. A single permittivity is a mean over directions, and the single index and the reflectance follow from the mean electronic permittivity. The principal indices are listed lowest first, and the birefringence is their spread.", "Tensors have x along a and y in the plane of a and b, and a Born tensor is that of the atom at its site's listed position, with a row for each direction of the field. An element's sites are numbered in the structure's order.", "The listed frequencies are harmonic, at Γ and transverse, with each degenerate set given once. Stability away from Γ wasn't calculated.", "The static permittivity is for a cell that keeps its shape, so it leaves out any part from a piezoelectric strain.", "The values leave out spin–orbit coupling."], "caution": "Some of these results are doubtful; see the notes after them.", "values": {"static_permittivity": 12.0, "electronic_permittivity": 11.8, "ionic_permittivity": 0.14, "refractive_index": 3.44, "principal_refractive_indices": [2.442, 3.845, 3.845], "birefringence": 1.403, "reflectance_below_the_gap": 0.302, "electronic_polarisability_Å3_per_formula_unit": 41.9, "static_permittivity_tensor": [[15.0, 0, 0], [0, 15.0, 0], [0, 0, 6.0]], "electronic_permittivity_tensor": [[14.8, 0, 0], [0, 14.8, 0], [0, 0, 5.96]], "born_charges_e": [{"site": "W", "mean": -0.39, "tensor": [[-0.39, 0, 0], [0, -0.39, 0], [0, 0, -0.4]]}, {"site": "Mo1", "mean": -1.36, "tensor": [[-1.75, 0, 0], [0, -1.75, 0], [0, 0, -0.58]]}, {"site": "Mo2", "mean": -0.74, "tensor": [[-0.83, 0, 0], [0, -0.83, 0], [0, 0, -0.54]]}, {"site": "Se", "mean": 0.67, "tensor": [[0.87, 0, 0], [0, 0.87, 0], [0, 0, 0.26]]}, {"site": "S1", "mean": 0.37, "tensor": [[0.42, 0, 0], [0, 0.42, 0], [0, 0, 0.27]]}, {"site": "S2", "mean": 0.38, "tensor": [[0.42, 0, 0], [0, 0.42, 0], [0, 0, 0.32]]}, {"site": "S3", "mean": 0.19, "tensor": [[0.2, 0, 0], [0, 0.2, 0], [0, 0, 0.18]]}], "infrared_active_frequencies_cm-1": [17, 28, 31, 49, 283, 294, 351, 362, 379, 411, 435, 467], "permittivity_that_each_adds": [0.0, 0.0, 0.0, 0.0, 0.0, 0.09, 0.0, 0.0, 0.04, 0.0, 0.0, 0.01], "other_optical_frequencies_cm-1": [22, 38, 172, 248, 283, 294, 379, 410, 422, 467], "highest_polar_longitudinal_frequency_cm-1": 467}, "structure": {"cell": {"a": 3.203, "c": 25.239}, "sites": [["W", "1a", 0, 0, 0], ["Mo", "1b", 0, 0, 0.5], ["Mo", "2h", "1/3", "2/3", 0.2459], ["Se", "2h", "1/3", "2/3", 0.4329], ["S", "2g", 0, 0, 0.1846], ["S", "2g", 0, 0, 0.3072], ["S", "2h", "1/3", "2/3", 0.0615]], "relaxed_in": "r²SCAN+rVV10", "starting_structure": "a calculated one from the Alexandria database"}, "ground_state": {"method": "r²SCAN+rVV10", "program": "dft", "energy_above_hull_meV_per_atom": 10, "magnetic_order": "none"}, "notes_on_the_results": {"notes": ["The least direct gap is only 0.99 eV in r²SCAN+rVV10, whose gaps are usually too narrow, so the electronic permittivity and the figures that grow with it may be too large. In our tests r²SCAN's ε∞ was 7% above measurement in GaAs, but 29% in Cu₂O, whose band edge has d states.", "Of the 0.14 that the ions add to the mean permittivity, 0.09 comes from the vibration at 294 cm⁻¹ (kinetic energy 62% Mo and 38% Se) and 0.04 from that at 379 cm⁻¹ (60% S and 40% Mo). The polar vibrations' mean frequency, weighted by what each adds and taken over inverse squares, is 320 cm⁻¹. That leaves out those under 294 cm⁻¹, which together add under 0.01.", "The lowest optical vibration's kinetic energy is 39% W, 30% Se, 18% Mo and 13% S, and the highest one's 61% S and 39% Mo.", "The lowest frequency is too near zero to tell whether the crystal would distort, since for such a vibration a real one under 20 cm⁻¹ can't be told from an imaginary one.", "The remaining notes are on the crystal's structure and ground state.", "The crystal's relaxation began in space group P3m1 with 12 atoms in the primitive cell, and ended within 0.03 Å of the higher symmetry of space group P-6m2.", "At its size, the gap in r²SCAN+rVV10 is typically 20 to 40% too narrow, by our tests, and can be under half the real one."]}, "run_times": {"this_property": ["r²SCAN+rVV10 finite-difference Γ-point phonons with their ground state (12 atoms, 200 k-points): 1.8 min on 16 vCPUs (AMD EPYC).", "r²SCAN DFPT permittivity and Born charges with their ground state (12 atoms, 200 k-points, further k-points of its own for the field's response): 38 s on 16 vCPUs (AMD EPYC).", "Together these used 38 vCPU-minutes."]}}